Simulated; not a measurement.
{"series": "Responses to fields and strains: Hf0.5Zr0.5O2 with 2n Cr on cation sites and n anion vacancies, in a cell of 32 formula units, stress-free", "what_changes": "the number n", "about": "These values are gathered from the members' own records, and the series may have further members that aren't given here. A pair of members is compared in the methods that have both. The methods disagree on it if two put it in opposite orders, each by more than any stated margin, and it's otherwise too close to tell if one is within that margin. Signs are counted likewise. A percentage is null where the mean size is within the margin. Agreement between methods doesn't show that they're right.", "quantities": [{"quantity": "the polar phase's mean static permittivity", "methods_and_checks": ["DFT, for one domain at 0 K, from structures that the learned potential PET-MAD proposed. Each functional has its own relaxations. Against measurements, the static permittivity of stress-free cells in r²SCAN+rVV10 had errors of −31 to +145% (8 values) in HfO2 and its alloys and −11 to +27% (6 values) in ZrO2 and its alloys."], "members": [{"member": "n = 0 (Hf16Zr16O64)", "r²SCAN+rVV10": 22.9, "r²SCAN": 23.6, "PBEsol": 24.2, "LDA": 22.7, "HSE06": 22.7}, {"member": "n = 1 (Hf15Zr15Cr2O63)", "r²SCAN+rVV10": 22.4, "r²SCAN": 23.1, "PBEsol": 23.8, "LDA": 22.6, "HSE06": 22.2}, {"member": "n = 2 (Hf14Zr14Cr4O62)", "r²SCAN+rVV10": 22.8, "r²SCAN": 23.6, "PBEsol": 24.2, "LDA": 23.1, "HSE06": 22.9}, {"member": "n = 3 (Hf13Zr13Cr6O61)", "note": "Its own record lists a doubt. In r²SCAN+rVV10 the polar cell would deform if it were wholly free, so its permittivity is only that of a held cell.", "r²SCAN": 23.4, "PBEsol": 24.2, "LDA": 23.3, "HSE06": 22.6}]}, {"quantity": "the polar phase's e33, in C/m²", "methods_and_checks": ["DFT, for one domain at 0 K, from structures that the learned potential PET-MAD proposed. Each functional has its own relaxations. Signs are for an axis along the polarisation, as counted from the fluorite structure. This quantity wasn't checked against measurements in HfO2 or ZrO2."], "members": [{"member": "n = 0 (Hf16Zr16O64)", "r²SCAN+rVV10": -1.52, "r²SCAN": -1.37, "PBEsol": -1.44, "LDA": -1.61, "HSE06": -1.35}, {"member": "n = 1 (Hf15Zr15Cr2O63)", "r²SCAN+rVV10": -1.6, "r²SCAN": -1.49, "PBEsol": -1.5, "LDA": -1.65, "HSE06": -1.47}, {"member": "n = 2 (Hf14Zr14Cr4O62)", "r²SCAN": -2.04, "PBEsol": -1.91, "LDA": -2.05, "HSE06": -2.07}, {"member": "n = 3 (Hf13Zr13Cr6O61)", "note": "No value in r²SCAN+rVV10. It's unstable against some strain, so nothing that rests on its stiffness is given. Its own record lists a doubt. In r²SCAN+rVV10 the polar cell would deform if it were wholly free.", "PBEsol": -1.68, "LDA": -1.63, "HSE06": -2.05}]}, {"quantity": "the polar phase's d33 with its plane clamped, in pm/V", "methods_and_checks": ["DFT, for one domain at 0 K, from structures that the learned potential PET-MAD proposed. Each functional has its own relaxations. Signs are for an axis along the polarisation, as counted from the fluorite structure. This quantity wasn't checked against measurements in HfO2 or ZrO2."], "members": [{"member": "n = 0 (Hf16Zr16O64)", "r²SCAN+rVV10": -3.88, "r²SCAN": -3.48, "PBEsol": -3.82, "LDA": -4.16, "HSE06": -3.32}, {"member": "n = 1 (Hf15Zr15Cr2O63)", "r²SCAN+rVV10": -4.33, "r²SCAN": -4.04, "PBEsol": -4.24, "LDA": -4.46, "HSE06": -3.9}, {"member": "n = 2 (Hf14Zr14Cr4O62)", "r²SCAN": -5.97, "PBEsol": -5.72, "LDA": -5.87, "HSE06": -6.07}, {"member": "n = 3 (Hf13Zr13Cr6O61)", "note": "No value in r²SCAN+rVV10. It's unstable against some strain, so nothing that rests on its stiffness is given. Its own record lists a doubt. In r²SCAN+rVV10 the polar cell would deform if it were wholly free. The polar phase's softest strain has a modulus of 20 GPa in r²SCAN, 41 GPa in PBEsol, 49 GPa in LDA and 31 GPa in HSE06, so the constants d that involve it are uncertain.", "PBEsol": -6.33, "LDA": -5.44, "HSE06": -8.24}]}, {"quantity": "the tetragonal phase's mean static permittivity", "methods_and_checks": ["DFT, for one domain at 0 K, from structures that the learned potential PET-MAD proposed. Each functional has its own relaxations. Against measurements, the static permittivity of stress-free cells in r²SCAN+rVV10 had errors of −31 to +145% (8 values) in HfO2 and its alloys and −11 to +27% (6 values) in ZrO2 and its alloys."], "members": [{"member": "n = 0 (Hf16Zr16O64)", "r²SCAN+rVV10": 60.2, "r²SCAN": 77.3, "PBEsol": 63.4, "LDA": 46.2, "HSE06": 62.9}, {"member": "n = 1 (Hf15Zr15Cr2O63)", "note": "In every method the tetragonal cell has distorted with the cell's own period, and only 50 to 61% of the Hf and Zr that could have eight bonds keep them. That can halve its permittivity.", "r²SCAN+rVV10": 35.6, "r²SCAN": 36.2, "PBEsol": 35.5, "LDA": 35.2, "HSE06": 33.5}, {"member": "n = 2 (Hf14Zr14Cr4O62)", "note": "In every method the tetragonal cell has distorted with the cell's own period, and only 48 to 57% of the Hf and Zr that could have eight bonds keep them. That can halve its permittivity.", "r²SCAN+rVV10": 29.8, "r²SCAN": 32.1, "PBEsol": 31.3, "LDA": 27.5, "HSE06": 29.9}, {"member": "n = 3 (Hf13Zr13Cr6O61)", "note": "In every method the tetragonal cell has distorted with the cell's own period, and only 31 to 37% of the Hf and Zr that could have eight bonds keep them. That can halve its permittivity. In PBEsol the tetragonal phase's gap is under 0.6 eV, where a functional's error in the gap can weigh heavily on the responses.", "r²SCAN+rVV10": 26.3, "r²SCAN": 27.7, "PBEsol": 27.7, "HSE06": 27.1}], "agreement": {"margin": 0.5, "all methods": {"on_each_member's_sign": {"agree": 4, "disagree": 0}, "on_each_pair's_order": {"agree": 6, "disagree": 0}}, "r²SCAN against r²SCAN+rVV10": {"on_each_member's_sign": {"agree": 4, "disagree": 0}, "on_each_pair's_order": {"agree": 6, "disagree": 0}, "mean_difference": 5.35, "mean_absolute_difference_as_percent_of_the_mean_size": 14.1, "mean_absolute_difference_in_changes_between_members_as_percent_of_their_mean_size": 46.9}, "PBEsol against r²SCAN+rVV10": {"on_each_member's_sign": {"agree": 4, "disagree": 0}, "on_each_pair's_order": {"agree": 6, "disagree": 0}, "mean_difference": 1.5, "mean_absolute_difference_as_percent_of_the_mean_size": 4.1, "mean_absolute_difference_in_changes_between_members_as_percent_of_their_mean_size": 9.3}, "HSE06 against r²SCAN+rVV10": {"on_each_member's_sign": {"agree": 4, "disagree": 0}, "on_each_pair's_order": {"agree": 6, "disagree": 0}, "mean_difference": 0.375, "mean_absolute_difference_as_percent_of_the_mean_size": 3.8, "mean_absolute_difference_in_changes_between_members_as_percent_of_their_mean_size": 14.0}, "LDA against r²SCAN+rVV10": {"on_each_member's_sign": {"agree": 3, "disagree": 0}, "on_each_pair's_order": {"agree": 3, "disagree": 0}, "mean_difference": -5.57, "mean_absolute_difference_as_percent_of_the_mean_size": 13.3, "mean_absolute_difference_in_changes_between_members_as_percent_of_their_mean_size": 44.7}}}, {"quantity": "the monoclinic phase's mean static permittivity", "methods_and_checks": ["DFT, for one domain at 0 K, from structures that the learned potential PET-MAD proposed. Each functional has its own relaxations. Against measurements, the static permittivity of stress-free cells in r²SCAN+rVV10 had errors of −31 to +145% (8 values) in HfO2 and its alloys and −11 to +27% (6 values) in ZrO2 and its alloys."], "members": [{"member": "n = 0 (Hf16Zr16O64)", "r²SCAN+rVV10": 18.5, "r²SCAN": 18.8, "PBEsol": 19.4, "LDA": 18.5, "HSE06": 18.1}, {"member": "n = 1 (Hf15Zr15Cr2O63)", "r²SCAN+rVV10": 18.2, "r²SCAN": 18.5, "PBEsol": 19.5, "LDA": 18.3, "HSE06": 17.8}, {"member": "n = 2 (Hf14Zr14Cr4O62)", "r²SCAN+rVV10": 17.7, "r²SCAN": 18.1, "PBEsol": 18.9, "LDA": 18.0, "HSE06": 17.4}, {"member": "n = 3 (Hf13Zr13Cr6O61)", "note": "Its own record lists a doubt. In PBEsol the monoclinic phase's gap is under 0.6 eV, where a functional's error in the gap can weigh heavily on the responses. The monoclinic phase's atoms moved further after its cell was relaxed, which leaves a stress of 0.4 GPa in r²SCAN+rVV10.", "r²SCAN+rVV10": 18.3, "r²SCAN": 18.3, "PBEsol": 19.6, "HSE06": 17.5}], "agreement": {"margin": 0.2, "all methods": {"on_each_member's_sign": {"agree": 4, "disagree": 0}, "on_each_pair's_order": {"agree": 2, "disagree": 0, "too_close_to_tell": 4}}, "r²SCAN against r²SCAN+rVV10": {"on_each_member's_sign": {"agree": 4, "disagree": 0}, "on_each_pair's_order": {"agree": 3, "disagree": 0, "too_close_to_tell": 3}, "mean_difference": 0.25, "mean_absolute_difference_as_percent_of_the_mean_size": 1.4, "mean_absolute_difference_in_changes_between_members_as_percent_of_their_mean_size": 48.0}, "PBEsol against r²SCAN+rVV10": {"on_each_member's_sign": {"agree": 4, "disagree": 0}, "on_each_pair's_order": {"agree": 3, "disagree": 0, "too_close_to_tell": 3}, "mean_difference": 1.17, "mean_absolute_difference_as_percent_of_the_mean_size": 6.5, "mean_absolute_difference_in_changes_between_members_as_percent_of_their_mean_size": 52.0}, "HSE06 against r²SCAN+rVV10": {"on_each_member's_sign": {"agree": 4, "disagree": 0}, "on_each_pair's_order": {"agree": 3, "disagree": 0, "too_close_to_tell": 3}, "mean_difference": -0.475, "mean_absolute_difference_as_percent_of_the_mean_size": 2.6, "mean_absolute_difference_in_changes_between_members_as_percent_of_their_mean_size": 60.0}, "LDA against r²SCAN+rVV10": {"on_each_member's_sign": {"agree": 3, "disagree": 0}, "on_each_pair's_order": {"agree": 2, "disagree": 0, "too_close_to_tell": 1}, "mean_difference": 0.133, "mean_absolute_difference_as_percent_of_the_mean_size": 0.7, "mean_absolute_difference_in_changes_between_members_as_percent_of_their_mean_size": 37.5}}}]}